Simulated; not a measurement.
{"formula": "Sr3Au2Sb2", "space_group": "C2/m", "property": "orbital make-up of the electronic states", "method": {"name": "r²SCAN+rVV10, with Löwdin's projections of the states", "program": "our DFT code", "known_error": "In our tests on 61 crystals, our DFT code and VASP agreed within 0.05 eV on a centre and 1 point on a share nine times in ten, but another choice of orbitals often changes a share by 10 to 60% of itself, and typically moves a centre by 0.1 eV, or by 0.3 for an early metal's d and 0.7 for a metal's p."}, "notes": ["Our DFT code projects the states on free atoms' orbitals, made orthogonal by Löwdin's method, and our own script averages over energy, so counts and shares are approximate.", "A shell's centre is the mean energy of the middle 80% of its filled states, over all its element's atoms, and its marks are the means around their 10% and 90% points. Its count includes its share of the bonds, so a formally empty shell has one too.", "Energies are from the Fermi level, and states are counted down to −12 eV, or −17 for Sb 5s and Sb 5p. A shell may have gaps between its marks, so its centre is a mean and needn't be a level. Weight in a distant band can pull a mark far out, and the centre too.", "Densities of states are of both spins, and are converged to about 5%, except beside narrow peaks and in dips. Those at the Fermi level are averaged over about 0.1 eV, so beside a steep edge they take in its tail.", "The rest of the states lies in shells that aren't named, such as most elements' outer s, or in no orbital, as between the atoms. Most metals' empty p shells aren't projected on, so their neighbours' counts and shares take in part of that weight.", "The empty d shell of Sr is projected on for the shares, and not for the counts.", "The d shell of Sr is wide enough to take in part of the neighbours' states, so its weight at the Fermi level can be too high.", "These states are calculated without spin–orbit coupling, which would split Au 5d and Sb 5p."], "structure": {"cell": {"a": 11.668, "b": 4.718, "c": 8.064, "beta": 109.56}, "sites": [["Sr", "2a", 0, 0, 0], ["Sr", "4i", 0.1677, 0, 0.6499], ["Au", "4i", 0.3134, 0, 0.0613], ["Sb", "4i", 0.4551, 0, 0.6684]], "relaxed_in": "r²SCAN+rVV10", "starting_structure": "a calculated one from the Alexandria database"}, "values": {"filled_shells": {"Au 5d": {"electrons_per_atom": 9.8, "centre_eV": -4.44, "lower_mark_eV": -5.5, "upper_mark_eV": -3.2}, "Sb 5s": {"electrons_per_atom": 1.8, "centre_eV": -9.25, "lower_mark_eV": -10.0, "upper_mark_eV": -6.0}, "Sb 5p": {"electrons_per_atom": 4.4, "centre_eV": -2.24, "lower_mark_eV": -4.4, "upper_mark_eV": -0.7}}, "states_at_the_fermi_level_per_eV_per_atom": 0.43, "mean_states_per_eV_per_atom_in_ranges_from_the_fermi_level": {"−1.5 to 0 eV": 0.47, "−0.3 to 0 eV": 0.38, "0 to 0.3 eV": 0.4, "0 to 1.5 eV": 0.38}, "shares_at_the_fermi_level_percent": {"Sb 5p": 43, "Sr 4d": 32, "Au 5d": 4, "Sb 5s": 2, "the rest": 18}, "states_at_the_fermi_level_per_eV_per_atom_of_its_element": {"Sr 4d": 0.33, "Au 5d": 0.062, "Sb 5s": 0.034, "Sb 5p": 0.66}}, "ground_state": {"method": "r²SCAN+rVV10", "program": "our DFT code", "energy_above_hull_meV_per_atom": 79, "magnetic_order": "none"}, "notes_on_the_results": {"notes": ["Within 1.5 eV of the Fermi level the density of states, per eV and atom and averaged over about 0.1 eV, is highest (0.79) at +1.35 eV. Within 1.5 eV of the Fermi level it is lowest (0.19) at +0.90 eV."]}, "run_times": {"this_property": ["Our DFT code, r²SCAN+rVV10 single point with density of states, 2 runs (7 atoms, 320 k-points, 2,025-point k-mesh for the density of states): 37 to 38 s each on 16 vCPUs (AMD EPYC).", "Of these, the runs added for the analysis of the shells (methods run: r²SCAN+rVV10) used 10 vCPU-minutes.", "Of these, the runs added for the analysis of the Fermi level (methods run: r²SCAN+rVV10) used 9.9 vCPU-minutes.", "A calculation may also rest on runs that weren't added for it."]}}